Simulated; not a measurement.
{"material": "Fm-3m TaN(100) on P-3m1 Ni₂In₃(01-11)", "family": "joints between two conductors", "design": {"substrate": "Ni2In3", "film": "TaN Fm-3m", "fit": 1}, "method": "One abrupt interface between two stoichiometric slabs in vacuum, at 0 K, with the film strained to the substrate. Indices are on the axes of each space group's standard setting. Each crystal was relaxed beforehand in r²SCAN+rVV10 in VASP. The learned potential PET-MAD ranked its faces and endings, and with D3 chose the arrangement, and but for magnetic metals and some other magnets set the film's thinning and inner displacements and each slab's far face, which DFT holds as they are. r²SCAN+rVV10 in our DFT code (PAW, 480 eV, dipole correction) relaxed up to 6 Å on each side of the interface, and the same atoms of each slab alone, for up to three pairs of endings. The values are those of the pair with the highest work of separation less the cost of its two cuts, which is the potential's less what the bare slabs gain in DFT.", "check_against_measurements": {"summary": "The works were compared with published values for 30 pairs. The 6 pairs of solid elements, whose values rest on estimated surface energies, were 0.27 J/m² off (root mean square), but the 24 of a metal on a carbide, nitride or boride, mostly measured as liquid drops and then raised by 28% (the median by which the solid metals' calculated surface energies exceed their liquids' measured surface tensions), were 1.3 J/m² too high on average, and their differences hardly beat predicting none (1.15 against 1.26 J/m²). The work functions of 41 faces, nearly all of elements, were 0.31 eV off, and 0.11 eV too low on average. Works between other compounds, and the distance, are unchecked. About a fifth of the library was added after this comparison: most of its magnets, ordered alloys and semimetals, every crystal of over 24 atoms, and those with Pr, Nd or a noble gas.", "properties": {"work of separation": {"bar": "missed, with an error in a change of 1.18 J/m², against a bar of 0.45 and 1.44 for predicting no change", "least_change_taken_as_resolved": "1.45 J/m²"}, "contact potential": {"bar": "missed, with an error in a change of 0.41 eV, against a bar of 0.30 and 0.82 for predicting no change", "least_change_taken_as_resolved": "0.45 eV"}}}, "warnings": ["Nothing tests how far the two crystals would react in time, or whether this interface could be grown. Other faces, endings or oxygen contents can give very different values."], "substrate": {"formula": "Ni2In3", "space_group": "P-3m1", "lattice_lengths_A": [4.377, 4.377, 5.264], "face": "(01-11)", "cells_in_the_ending": 1, "outer_planes_before_relaxing": "In, Ni at 0.4 Å, In at 1.0 Å, Ni at 1.6 Å", "on_the_relaxed_bare_face": "each element's outermost atom lies at a depth of 0.0 Å for In and 0.4 Å for Ni", "bare_work_function_eV": 4.3}, "film": {"formula": "TaN", "space_group": "Fm-3m", "lattice_lengths_A": [4.389, 4.389, 4.389], "face": "(100)", "cells_in_the_ending": 1, "outer_planes_before_relaxing": "TaN, TaN at 2.2 Å", "on_the_relaxed_bare_face": "each element's outermost atom lies at a depth of 0.0 Å for N and 0.4 Å for Ta", "note": "The lattice lengths are the unstrained crystal's, and the bare levels the strained film's.", "bare_work_function_eV": 3.13}, "fit": "3 cells of TaN(100) on 1 of Ni₂In₃(01-11), with [001] along [2-1-10], in 28.4 Å² and 56 atoms; the film is strained by −0.3% and −1.5% in the plane and +0.7% along its normal", "values": {"work_of_separation_J_per_m2": 1.66, "shortest_distance_across_A": 1.98, "contact_potential_eV": -1.17}, "standard_errors": {}, "definitions": {"work_of_separation_J_per_m2": "The energy to part the interface into two relaxed slabs, with the film still strained.", "shortest_distance_across_A": "The shortest distance between an atom of the substrate and one of the film.", "contact_potential_eV": "The film's work function less the substrate's, on the bare faces that join."}, "search": ["the learned potential PET-MAD, with D3's dispersion, relaxed 32 placings, and has a work of separation of 1.60 J/m² for this one", "Ni₂In₃ ends, before relaxing and in one cell of its face, in In, Ni at 0.4 Å, In at 1.0 Å, Ni at 1.6 Å", "TaN ends, before relaxing and in one cell of its face, in TaN, TaN at 2.2 Å"], "other_endings": [], "bonding": "shortest distance across 1.98 Å (N–Ni, the film's atom first); contacts within 1.17 times their covalent radii and 0.7 Å of both atoms' shortest: N–Ni 3.5 per nm² at 1.98 Å, N–In 3.5 per nm² at 2.36 Å, Ta–In 3.5 per nm² at 3.03 Å", "structure": {"cell_A": [[4.377, 0.0, 0.0], [2.189, 6.487, 0.0], [0.0, 0.0, 38.4]], "symbols": "In Ni In Ni In In Ni In Ni In In Ni In Ni In In Ni In Ni In Ta N Ta N Ta N Ta N Ta N Ta N Ta N Ta N Ta N Ta N Ta N Ta N Ta N Ta N Ta N Ta N Ta N Ta N", "substrate_atoms": 20, "positions_from_the_learned_potential_A": [[4.38, 2.96, 7.06], [2.19, 1.47, 7.54], [4.38, 0.02, 7.7], [4.38, 5.31, 8.5], [2.19, 3.69, 8.89], [2.19, 0.9, 10.06], [2.19, 5.79, 10.42], [4.38, 4.42, 10.98], [2.19, 3.08, 11.6], [4.38, 1.44, 11.94], [2.19, 5.18, 13.1], [4.38, 3.56, 13.47], [2.19, 2.15, 14.01], [4.38, 0.81, 14.64], [4.38, 5.71, 15.04], [4.38, 2.96, 16.05], [2.19, 1.33, 16.54], [4.38, 0.15, 17.21], [4.41, 5.23, 17.91], [2.2, 3.64, 17.66], [4.3, 1.18, 30.97], [2.12, 1.18, 31.34], [2.16, 1.19, 29.04], [4.34, 1.19, 28.78], [4.3, 1.18, 26.55], [2.1, 1.18, 26.78], [2.14, 1.18, 24.56], [4.32, 1.18, 24.26], [4.32, 1.17, 22.04], [2.13, 1.19, 22.29], [2.19, 1.12, 20.0], [4.38, 1.26, 19.83], [2.12, 3.34, 30.97], [4.3, 3.34, 31.34], [4.35, 3.36, 29.04], [2.16, 3.36, 28.78], [2.11, 3.34, 26.55], [4.29, 3.34, 26.78], [4.22, 3.35, 24.57], [2.01, 3.34, 24.29], [2.02, 3.36, 22.1], [4.19, 3.33, 22.33], [4.38, 3.37, 20.11], [2.2, 3.33, 19.96], [4.3, 5.5, 30.97], [2.12, 5.5, 31.34], [2.16, 5.52, 29.04], [4.34, 5.52, 28.78], [4.3, 5.51, 26.55], [2.1, 5.51, 26.78], [2.25, 5.5, 24.56], [4.46, 5.51, 24.26], [4.44, 5.5, 22.08], [2.28, 5.51, 22.32], [2.07, 5.58, 20.05], [4.25, 5.5, 19.85]], "relaxed_positions_A": [[4.38, 2.96, 7.06], [2.19, 1.47, 7.54], [4.38, 0.02, 7.7], [4.38, 5.31, 8.5], [2.19, 3.69, 8.89], [2.19, 0.9, 10.06], [2.19, 5.79, 10.42], [4.38, 4.42, 10.98], [2.19, 3.08, 11.6], [4.38, 1.44, 11.94], [2.19, 5.19, 13.11], [4.38, 3.57, 13.46], [2.18, 2.17, 14.03], [4.37, 0.85, 14.65], [4.37, 5.73, 15.07], [4.38, 2.99, 16.07], [2.18, 1.35, 16.57], [4.38, 0.17, 17.24], [4.4, 5.19, 17.81], [2.19, 3.61, 17.78], [4.08, 1.32, 31.2], [1.89, 1.32, 31.57], [1.93, 1.33, 29.27], [4.12, 1.34, 29.01], [4.07, 1.32, 26.78], [1.87, 1.32, 27.01], [2.17, 1.33, 24.79], [4.34, 1.34, 24.49], [4.29, 1.19, 22.21], [2.11, 1.4, 22.41], [2.12, 1.18, 20.17], [4.32, 1.42, 20.05], [1.89, 3.48, 31.2], [4.08, 3.48, 31.57], [4.12, 3.5, 29.27], [1.93, 3.5, 29.01], [1.88, 3.48, 26.78], [4.06, 3.49, 27.01], [4.35, 3.49, 24.78], [2.15, 3.49, 24.5], [2.08, 3.63, 22.26], [4.28, 3.4, 22.47], [4.32, 3.64, 20.23], [2.13, 3.4, 20.13], [4.08, 5.64, 31.2], [1.89, 5.65, 31.57], [1.93, 5.66, 29.27], [4.12, 5.66, 29.01], [4.07, 5.65, 26.78], [1.87, 5.65, 27.01], [2.17, 5.67, 24.82], [4.34, 5.65, 24.45], [4.3, 5.65, 22.21], [2.12, 5.66, 22.69], [2.1, 5.66, 20.1], [4.3, 5.65, 19.73]], "largest_force_eV_per_A": 0.05}, "run_times": ["structure search with the learned potential PET-MAD and D3 (56 atoms): 217 s on 16 vCPUs (AMD EPYC).", "r²SCAN+rVV10 relaxation of a slab in our DFT code, 5 runs (20 to 56 atoms): 31 to 794 s each on 16 vCPUs (AMD EPYC, Intel Xeon).", "r²SCAN+rVV10 single point of a slab in our DFT code, 3 runs (20 to 56 atoms): 22 to 85 s each on 16 vCPUs (AMD EPYC)."]}